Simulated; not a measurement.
{"property": "formation energy and charge levels of a defect in a 2D semiconductor or insulator", "host": "monolayer MoTe₂ (2H)", "formula": "MoTe2", "defect": "As on a site of Mo", "symbol": "As_Mo", "series": ["Atoms on a site of Mo, in monolayer MoTe₂, with what is put in changing", "Monolayers with As on the site of a cation, with the host changing"], "method": "Plane-wave PAW DFT in our DFT code, on a free-standing monolayer that repeats only in its plane, with no symmetry and no vibrations. r²SCAN+rVV10 made 102 rough relaxations in a cell of 36 sites at one k-point, from different sites, remade bonds, random moves and net spins, and from the lowest neutral shapes among 120 relaxations in a learned potential. The search had no starts from the learned potential PET-MAD. In 3,051 other cases its starts gave a neutral form over 0.1 eV (4% of a typical gap) below the other first starts' in 1.0%, and such a form of another defect in 2.4%. That test covered only neutral states. r²SCAN+rVV10 relaxed the lowest few at each charge in the main cell of 108 sites at Γ, and HSE06, which has no dispersion here, relaxed the lowest few of those, and each charge's shape at the next. r²SCAN+rVV10 also tried HSE06's lowest. rev-vdW-DF2 relaxed only r²SCAN+rVV10's lowest, or failing that HSE06's. Each of these three functionals has its own lattice, which is held. Forces were brought under 0.025 eV/Å. The charges from −2 to +2 were tried. The screened hybrid is a single point on HSE06's structure. It is r²SCAN with a share of exact exchange that follows the sheet's calculated screening, from 5% at short range to 100% at long range. Spin–orbit coupling is only in the values that name it, which are single points with any moment along the normal. Each listed charge's lowest state in the main cell was tested by our DFT code's search for lower electronic states. A charged cell is corrected to a lone defect by our own form of the dielectric-slab correction (after Komsa and others, Phys. Rev. X 4, 031044), with r²SCAN+rVV10's static polarisabilities and the far atoms' potentials.", "lab_check_and_known_error": "This kind missed its lab check for levels, sites and ionisation energies, and passed it for the type of doping. The levels were measured by tunnelling in Mo and W dichalcogenides on substrates, while these sheets are free, and are themselves uncertain by 0.1 to 0.35 eV. With spin–orbit shifts added, HSE06's one-electron levels missed 21 measured depths by 0.30 eV on average (14% of the gap, against a mark of 10%), mostly by being shallower, and ordered 87% of clearly different pairs rightly. Its charge transition levels missed 12 by 0.29 eV (15%), the screened hybrid's by 0.27 (14%), and both ordered only 55% rightly. HSE06 had the measured type of doping in 24 of 26 cases, and the site, shape or spin in 10 of 14, some of them measured on thicker crystals, and two hosts' ionisation energies missed by 3% on average. Before doubtful measurements were set aside those were 25 of 29, 10 of 15 and, for three hosts, 6%. No formation energy was checked against a measurement. In r²SCAN+rVV10, and mostly in Mo and W dichalcogenides, a cell about twice as large moved formation energies and levels by 0.02 eV on average (under 1% of the mean energy or gap), though a shallow carrier's can move by 0.2. In that functional VASP repeated 49 formation energies to 0.02 eV on average (0.7% of their mean size), and 99 levels to under 0.01 eV (0.3% of the gap). In 59 cases from across this kind, a search with three times the starts found an HSE06 state that was over 0.1 eV lower (4% of a typical gap) at 10 of 195 charges, by up to 0.85 eV, though at none in a Mo or W dichalcogenide.", "definitions": "A defect counts as named while its guests stay near their sites and no other atom leaves its own by most of a bond. Other defects of the same atoms, such as swaps, weren't searched in full. Charge transition levels are thermodynamic, between the lowest shapes and spins found at each charge, and include the weakly screened energy of charging a sheet in vacuum. Of the band gaps, only the screened hybrid's and G₀W₀'s have that energy too, so a level just beyond another method's edge (a negative depth) can be inside a free sheet's gap. The screened hybrid's depths can be a few tenths of an eV too large, as its gap is mostly wider than G₀W₀'s and lacks spin–orbit coupling. A substrate or a dielectric would narrow the gap, and make donors and acceptors shallower. A carrier spreads over the cell if its mean weight on the outer half of the atoms is over 60% of that on all. A charge that is only such a carrier isn't counted, and a method that doesn't hold a charge has no value for its levels. A defect that is positive at mid-gap acts as a donor, and one that is negative as an acceptor, while a neutral one may still be a deep trap. There two charges are given where a level lies within 0.1 eV, and a neutral defect's spread carrier counts as given up. The screening length is 2π times the in-plane polarisability. One-electron levels are Kohn–Sham eigenvalues above that method's valence band, aligned by the far atoms with no charge correction. They're among the ten bands on either side of the last filled one, less those that spread over the cell. Without spin or spin–orbit coupling each holds two electrons. HSE06's solid reservoirs have r²SCAN+rVV10's cells, which are scaled to its own minimum unless they hold layers, chains or molecules. In a limit that is rich in one of the host's elements, the monolayer sets the other's, and no further compound is considered. A method in which the monolayer is unstable against its elements has no such limits. Heights count from the bent sheet, and nearest atoms are in Å from the defect's middle, with z along the normal. Moments are Hirshfeld's. A small v is a vacancy.", "notes": ["As_Mo(0) has opposed moments in HSE06, which favours them, so it may be a broken-symmetry stand-in for the true spin state. Its largest moment is 0.6 μB there, and 0.5 in r²SCAN+rVV10.", "As_Mo(-1) has another spin within 0.05 eV in HSE06, so its spin is undecided.", "As_Mo(-1) has opposed moments in HSE06, which favours them, so it may be a broken-symmetry stand-in for the true spin state. Its largest moment is 0.6 μB there, and 0.0 in r²SCAN+rVV10.", "As_Mo(-2) has opposed moments in HSE06, which favours them, so it may be a broken-symmetry stand-in for the true spin state. Its largest moment is 0.8 μB there, and 0.7 in r²SCAN+rVV10.", "In r²SCAN+rVV10 the level to the charge +2 lies well inside the valence band, and isn't listed."], "host_values": {"lattice_constants_Å": {"HSE06": [3.512], "r²SCAN+rVV10": [3.54], "rev-vdW-DF2": [3.538]}, "bonds_in_HSE06_Å": {"Mo–Te": [2.7]}, "band_gap_eV": {"HSE06": 1.57, "screened hybrid": 1.9, "r²SCAN+rVV10": 1.17, "rev-vdW-DF2": 1.11, "r²SCAN+rVV10 with spin–orbit coupling": 1.04, "G₀W₀ from r²SCAN, on HSE06's structure": 1.67}, "valence_band_from_the_vacuum_eV": {"HSE06": -5.22, "screened hybrid": -5.4, "r²SCAN+rVV10": -5.08, "rev-vdW-DF2": -5.08, "r²SCAN+rVV10 with spin–orbit coupling": -4.95}, "static_screening_length_in_r²SCAN+rVV10_Å": 67.6, "carriers_trapped_by_the_perfect_sheet": {"about": "In the same cells and methods, the sheet with no defect was searched for a pair of holes or of electrons that traps itself, from joined atoms and broken bonds, and in HSE06 for a single carrier, from a few distortions. A positive depth means that they are lower trapped than in the band, and a negative one that the state is metastable. No barrier to trapping was calculated, and none of this was checked against a measurement.", "states": [{"carriers": "an electron", "structure_in_HSE06": "No bond is made or broken. The largest moment is 0.78 μB, on Mo.", "transition": "(0/-1)", "below_the_conduction_band_eV": {"HSE06": -0.06, "screened hybrid": 0.02}}, {"carriers": "two electrons", "structure_in_HSE06": "No bond is made or broken. The largest moment is 0.80 μB, on Mo.", "transition": "(0/-2)", "below_the_conduction_band_eV": {"HSE06": -0.33, "screened hybrid": -0.24}}]}, "formation_energy_eV_per_formula_unit": {"HSE06": -1.0, "r²SCAN+rVV10": -0.66, "rev-vdW-DF2": -0.53}}, "formation_energy_when_neutral_eV": {"from solid As (R-3m) and bcc Mo": {"HSE06": 3.47, "r²SCAN+rVV10": 3.22, "rev-vdW-DF2": 3.06}, "on the two limits": "They are lower bounds, since a guest's own compounds with the host's elements may form first, which can raise them by several eV.", "Mo-rich, with As from solid As (R-3m)": {"HSE06": 3.47, "r²SCAN+rVV10": 3.22, "rev-vdW-DF2": 3.06}, "Te-rich, with As from solid As (R-3m)": {"HSE06": 2.47, "r²SCAN+rVV10": 2.55, "rev-vdW-DF2": 2.53}}, "charge_with_the_Fermi_level_at_mid_gap": {"HSE06": "0", "screened hybrid": "0", "r²SCAN+rVV10": "0", "rev-vdW-DF2": "0 or -1"}, "charges_stable_within_the_gap": {"HSE06": [1, 0, -1], "screened hybrid": [1, 0, -1]}, "charge_transition_levels": [{"transition": "(+1/0)", "from_the_vacuum_eV": {"HSE06": -5.02, "screened hybrid": -4.97, "r²SCAN+rVV10": -5.02, "rev-vdW-DF2": -5.09, "r²SCAN+rVV10 with spin–orbit coupling": -4.99}, "above_the_valence_band_eV": {"HSE06": 0.2, "screened hybrid": 0.43, "r²SCAN+rVV10": 0.06, "rev-vdW-DF2": -0.01, "r²SCAN+rVV10 with spin–orbit coupling": -0.05}, "below_the_conduction_band_eV": {"HSE06": 1.37, "screened hybrid": 1.47, "r²SCAN+rVV10": 1.12, "rev-vdW-DF2": 1.12, "r²SCAN+rVV10 with spin–orbit coupling": 1.08}}, {"transition": "(0/-1)", "from_the_vacuum_eV": {"HSE06": -4.3, "screened hybrid": -4.3, "r²SCAN+rVV10": -4.35, "rev-vdW-DF2": -4.46, "r²SCAN+rVV10 with spin–orbit coupling": -4.33}, "above_the_valence_band_eV": {"HSE06": 0.91, "screened hybrid": 1.1, "r²SCAN+rVV10": 0.73, "rev-vdW-DF2": 0.62, "r²SCAN+rVV10 with spin–orbit coupling": 0.62}, "below_the_conduction_band_eV": {"HSE06": 0.66, "screened hybrid": 0.8, "r²SCAN+rVV10": 0.45, "rev-vdW-DF2": 0.48, "r²SCAN+rVV10 with spin–orbit coupling": 0.42}}, {"transition": "(-1/-2)", "from_the_vacuum_eV": {"HSE06": -3.52, "screened hybrid": -3.49, "r²SCAN+rVV10": -3.49, "rev-vdW-DF2": -3.47, "r²SCAN+rVV10 with spin–orbit coupling": -3.48}, "above_the_valence_band_eV": {"HSE06": 1.69, "screened hybrid": 1.9, "r²SCAN+rVV10": 1.59, "rev-vdW-DF2": 1.61, "r²SCAN+rVV10 with spin–orbit coupling": 1.47}, "below_the_conduction_band_eV": {"HSE06": -0.12, "screened hybrid": 0.0, "r²SCAN+rVV10": -0.41, "rev-vdW-DF2": -0.5, "r²SCAN+rVV10 with spin–orbit coupling": -0.43}, "notes_on_the_results": {"caution": ["In HSE06 and the screened hybrid the perfect sheet's own level for trapped electrons is deeper than this one or within 0.2 eV of it, so in this step the defect holds them little better, if at all."]}}], "agreement_of_the_methods": "HSE06, r²SCAN+rVV10 and rev-vdW-DF2 agree on the sign of the formation energy from the elements, and span 0.41 eV, or 12% of the largest. HSE06, screened hybrid, r²SCAN+rVV10 and rev-vdW-DF2 agree on its charge at mid-gap, though a level lies close to there. From the vacuum, the 4 functionals' (+1/0) levels span 0.12 eV, or 8% of HSE06's gap. From the vacuum, the 4 functionals' (0/-1) levels span 0.16 eV, or 10% of HSE06's gap. From the vacuum, the 4 functionals' (-1/-2) levels span 0.05 eV, or 3% of HSE06's gap.", "states": [{"charge": 1, "method": "HSE06", "net_spin_μB": 2, "structure": "One As lies 0.21 Å along the normal and 0.95 Å sideways from a site of Mo, with 5 Te at 2.69 (×2), 2.71 (×2) and 2.99 Å and 2 Mo at 2.81 Å. From it, that site's other neighbours are 1 Te at 3.78 Å. Of the host's atoms, these have drawn together: Te–Te from 3.57 to 3.14 Å.", "largest_moments_μB": ["Te 0.46", "Mo 0.43", "Mo 0.43", "Mo 0.43", "Mo 0.43", "Mo 0.10", "Mo 0.10"], "Bader_charges_e": ["As -0.02"], "one_electron_levels_in_the_gap_eV": {"HSE06": ["0.97: up, empty, 57% on Te, 37% on Mo, 7% on As", "1.07: up, empty, 73% on Mo, 25% on Te", "1.48: up, empty, 59% on Mo, 39% on Te", "0.08: down, filled, 52% on Te, 42% on Mo, 5% on As", "0.81: down, empty, 71% on Mo, 27% on Te", "0.86: down, empty, 69% on Te, 30% on Mo", "1.28: down, empty, 53% on Mo, 43% on Te", "1.48: down, empty, 75% on Mo, 23% on Te"], "r²SCAN+rVV10 with spin–orbit coupling": ["0.32: empty", "0.39: empty", "0.56: empty", "0.70: empty", "0.77: empty", "0.96: empty"]}, "charge_correction_eV": 0.65, "nearest_atoms": ["As 0.00 0.00 0.23", "Te 0.00 2.81 1.27", "Te 2.04 -0.15 1.98", "Te -2.04 -0.15 1.98", "Te 1.90 -0.06 -1.70", "Te -1.90 -0.06 -1.70", "Mo 1.78 -2.17 0.10", "Mo -1.78 -2.17 0.10", "Te 0.00 3.15 -1.85", "Te 0.00 -3.15 1.90", "Te 0.00 -3.10 -1.73", "Mo 3.69 0.90 0.05", "Mo -3.69 0.90 0.05", "Mo -1.83 4.15 -0.11", "Mo 1.83 4.15 -0.11"], "next_states_found": [{"higher_by_eV": {"HSE06": 0.06}, "net_spin_μB": 0, "structure": "One As lies 0.20 Å along the normal and 0.93 Å sideways from a site of Mo, with 5 Te at 2.69 (×2), 2.72 (×2) and 3.04 Å and 2 Mo at 2.81 Å. From it, that site's other neighbours are 1 Te at 3.78 Å. Its moments are opposed (a broken-symmetry state), so this isn't a true gap between multiplets."}, {"higher_by_eV": {"HSE06": 0.25}, "net_spin_μB": 4, "structure": "One As lies 0.99 Å sideways from a site of Mo, with 4 Te at 2.70 Å and 2 Mo at 2.79 Å. From it, that site's other neighbours are 2 Te at 3.49 Å."}]}, {"charge": 0, "method": "HSE06", "net_spin_μB": 1, "structure": "One As lies 0.18 Å along the normal and 0.97 Å sideways from a site of Mo, with 5 Te at 2.70 (×4) and 3.02 Å and 2 Mo at 2.81 Å. From it, that site's other neighbours are 1 Te at 3.78 Å. Of the host's atoms, these have drawn together: Te–Te from 3.57 to 3.17 Å.", "largest_moments_μB": ["Mo 0.60", "Mo 0.60", "Te 0.53", "Mo -0.45", "Mo -0.45", "Te 0.23", "Mo 0.17"], "Bader_charges_e": ["As -0.03"], "one_electron_levels_in_the_gap_eV": {"HSE06": ["0.17: up, filled, 69% on Mo, 30% on Te", "0.96: up, empty, 58% on Te, 35% on Mo, 7% on As", "1.46: up, empty, 71% on Mo, 27% on Te", "0.11 (×2): down, filled, 56% on Mo, 41% on Te", "0.95: down, empty, 70% on Te, 29% on Mo", "1.24: down, empty, 49% on Mo, 46% on Te", "1.46: down, empty, 73% on Mo, 25% on Te"], "r²SCAN+rVV10 with spin–orbit coupling": ["0.10 (×2): filled", "0.46: empty", "0.63: empty", "0.80: empty", "0.95 (×2): empty"]}, "nearest_atoms": ["As 0.00 0.00 -0.21", "Te -2.44 -1.41 -1.30", "Te 1.13 -1.70 -1.96", "Te -0.91 1.83 -1.96", "Te -0.92 1.67 1.70", "Te 0.99 -1.63 1.70", "Mo 0.95 2.64 -0.09", "Mo 2.76 -0.50 -0.09", "Te -2.74 -1.58 1.85", "Te 2.70 1.56 -1.88", "Te 2.66 1.54 1.72", "Mo -2.70 -3.65 0.10", "Mo -4.51 -0.51 0.10", "Mo 1.05 -3.66 -0.05", "Mo -2.65 2.74 -0.05"], "next_states_found": [{"higher_by_eV": {"HSE06": 0.2}, "net_spin_μB": 3, "structure": "One As lies 0.88 Å sideways from a site of Mo, with 4 Te at 2.73 Å and 2 Mo at 2.84 Å. From it, that site's other neighbours are 2 Te at 3.38 Å."}]}, {"charge": -1, "method": "HSE06", "net_spin_μB": 0, "structure": "One As lies 0.20 Å along the normal and 0.94 Å sideways from a site of Mo, with 5 Te at 2.70 (×4) and 2.94 Å and 2 Mo at 2.83 Å. From it, that site's other neighbours are 1 Te at 3.88 Å.", "largest_moments_μB": ["Mo 0.59", "Mo 0.59", "Mo -0.51", "Mo -0.51", "Mo 0.15", "Mo 0.13", "Mo 0.13"], "Bader_charges_e": ["As +0.00"], "one_electron_levels_in_the_gap_eV": {"HSE06": ["0.25: up, filled, 68% on Mo, 30% on Te", "0.31: up, filled, 70% on Te, 27% on Mo", "1.12: up, empty, 61% on Te, 34% on Mo, 5% on As", "1.51: up, empty, 71% on Mo, 27% on Te", "0.08: down, filled, 59% on Te, 37% on Mo", "0.18: down, filled, 72% on Mo, 28% on Te", "0.38: down, filled, 62% on Te, 36% on Mo", "1.32: down, empty, 52% on Mo, 43% on Te, 5% on As", "1.50: down, empty, 73% on Mo, 24% on Te"], "r²SCAN+rVV10 with spin–orbit coupling": ["0.20 (×2): filled", "0.28 (×2): filled", "0.83 (×2): empty", "0.98 (×2): empty"]}, "charge_correction_eV": 0.63, "nearest_atoms": ["As 0.00 0.00 0.23", "Te -2.38 -1.38 1.27", "Te -0.90 1.66 -1.69", "Te 0.99 -1.61 -1.69", "Te -0.88 1.85 1.99", "Te 1.16 -1.69 1.99", "Mo 2.78 -0.49 0.10", "Mo 0.97 2.66 0.10", "Te -2.75 -1.59 -1.99", "Te 2.72 1.57 1.88", "Te 2.68 1.55 -1.70", "Mo -2.67 -3.61 -0.10", "Mo -4.46 -0.51 -0.10", "Mo -2.61 2.77 0.06", "Mo 1.09 -3.64 0.06"], "next_states_found": [{"higher_by_eV": {"HSE06": 0.04}, "net_spin_μB": 2, "structure": "One As lies 0.90 Å sideways from a site of Mo, with 4 Te at 2.73 Å and 2 Mo at 2.83 Å. From it, that site's other neighbours are 2 Te at 3.38 Å. Its moments are opposed (a broken-symmetry state), so this isn't a true gap between multiplets."}, {"higher_by_eV": {"HSE06": 0.12}, "net_spin_μB": 0, "structure": "One As lies 0.20 Å along the normal and 0.90 Å sideways from a site of Mo, with 5 Te at 2.70 (×2), 2.72 (×2) and 3.03 Å and 2 Mo at 2.84 and 2.87 Å. From it, that site's other neighbours are 1 Te at 3.80 Å. Its moments are opposed (a broken-symmetry state), so this isn't a true gap between multiplets."}]}, {"charge": -2, "method": "HSE06", "net_spin_μB": 1, "structure": "One As lies 0.84 Å sideways from a site of Mo, with 4 Te at 2.73 Å and 2 Mo at 2.89 Å. From it, that site's other neighbours are 2 Te at 3.36 and 3.54 Å.", "largest_moments_μB": ["Mo 0.80", "Mo 0.80", "Mo -0.53", "Mo -0.53", "Te 0.20", "Mo 0.18", "Mo -0.08"], "Bader_charges_e": ["As +0.10"], "one_electron_levels_in_the_gap_eV": {"HSE06": ["0.07: up, filled, 63% on Mo, 36% on Te", "0.24: up, filled, 69% on Mo, 30% on Te", "0.40: up, filled, 80% on Te, 18% on Mo", "0.54: up, filled, 64% on Te, 30% on Mo, 6% on As", "0.28: down, filled, 71% on Mo, 29% on Te", "0.33: down, filled, 60% on Te, 33% on Mo, 7% on As", "0.61: down, filled, 81% on Te, 16% on Mo", "1.37: down, empty, 53% on Mo, 45% on Te"], "r²SCAN+rVV10 with spin–orbit coupling": ["0.04: filled", "0.17: filled", "0.22: filled", "0.28: filled", "0.33: filled", "0.45 (×2): filled", "0.94: empty"]}, "charge_correction_eV": 2.61, "nearest_atoms": ["As 0.00 0.00 0.03", "Te -2.53 -1.46 1.69", "Te 1.17 -1.57 -1.85", "Te -0.77 1.80 -1.85", "Te 1.20 -1.58 1.90", "Te -0.77 1.83 1.90", "Te -2.61 -1.51 -1.83", "Mo 2.85 -0.44 0.02", "Mo 1.04 2.69 0.02", "Mo -4.37 -0.51 -0.01", "Mo -2.63 -3.53 -0.01", "Te 2.78 1.60 1.80", "Te 2.77 1.60 -1.77", "Mo -2.50 2.82 0.01", "Mo 1.20 -3.57 0.01"], "next_states_found": [{"higher_by_eV": {"HSE06": 0.16}, "net_spin_μB": 3, "structure": "One As lies 0.79 Å sideways from a site of Mo, with 4 Te at 2.72 Å and 2 Mo at 2.92 Å. From it, that site's other neighbours are 2 Te at 3.46 Å."}]}], "lowest_neutral_shapes_of_the_search": [{"method": "r²SCAN+rVV10, roughly, in the small cell", "above_the_lowest_eV": 0.0, "net_spin_μB": 1, "structure": "One As lies 0.24 Å along the normal and 0.96 Å sideways from a site of Mo, with 5 Te at 2.70 (×3), 2.73 and 2.99 Å and 2 Mo at 2.78 and 2.83 Å. From it, that site's other neighbours are 1 Te at 3.89 Å."}, {"method": "r²SCAN+rVV10, roughly, in the small cell", "above_the_lowest_eV": 0.16, "net_spin_μB": 1, "structure": "One As lies 0.92 Å sideways from a site of Mo, with 4 Te at 2.73 Å and 2 Mo at 2.83 and 2.86 Å. From it, that site's other neighbours are 2 Te at 3.40 and 3.42 Å."}, {"method": "r²SCAN+rVV10, roughly, in the small cell", "above_the_lowest_eV": 0.44, "net_spin_μB": 1, "structure": "One As lies 0.64 Å along the normal and 0.11 Å sideways from a site of Mo, with 3 Te at 2.58 (×2) and 2.65 Å. From it, that site's other neighbours are 3 Te at 3.12, 3.22 and 3.24 Å."}, {"method": "r²SCAN+rVV10, roughly, in the small cell", "above_the_lowest_eV": 0.48, "net_spin_μB": 1, "structure": "One As lies 0.16 Å sideways from a site of Mo, with 6 Te at 2.72, 2.75 (×2), 2.76, 2.90 and 2.94 Å."}], "run_times": ["r²SCAN+rVV10 single point in our DFT code (36 atoms): 14 s on 4 vCPUs (AMD EPYC).", "r²SCAN+rVV10 rough relaxations of the search, up to eight in turn, in our DFT code, 24 runs (36 atoms): 57 to 1,741 s each on 4 vCPUs (AMD EPYC 9755).", "relaxations with a learned potential, and not DFT (36 atoms): 3 s on one shared H100.", "r²SCAN+rVV10 single point in our DFT code, 6 runs (108 atoms): 43 to 239 s each on 16 vCPUs (AMD EPYC, AMD EPYC 9755, Intel Xeon Platinum 8488C).", "r²SCAN+rVV10 relaxation in our DFT code, 19 runs (108 atoms): 178 to 1,425 s each on 16 vCPUs (AMD EPYC 9755, Intel Xeon 6975P-C).", "HSE06 single point in our DFT code (108 atoms): 14 s on one H100.", "HSE06 relaxation in our DFT code, 16 runs (108 atoms): 14 to 58 s each on one H100.", "HSE06 search for a lower electronic state in our DFT code, 5 runs (108 atoms): 54 to 174 s each on one H100.", "r²SCAN+rVV10 search for a lower electronic state in our DFT code, 5 runs (108 atoms): 617 to 2,193 s each on 16 vCPUs (AMD EPYC 9755, Intel Xeon 6975P-C).", "screened hybrid single point in our DFT code (108 atoms): 31 s on one H200.", "screened hybrid single point with a search for a lower electronic state in our DFT code, 4 runs (108 atoms): 151 to 172 s each on one H100.", "rev-vdW-DF2 single point in our DFT code (108 atoms): 26 s on 16 vCPUs (AMD EPYC).", "rev-vdW-DF2 relaxation with a search for a lower electronic state in our DFT code, 4 runs (108 atoms): 190 to 576 s each on 16 vCPUs (AMD EPYC 9755).", "r²SCAN+rVV10 spin–orbit single point in our DFT code (108 atoms): 15 s on one H200.", "r²SCAN+rVV10 spin–orbit single point with a search for a lower electronic state in our DFT code, 4 runs (108 atoms): 25 to 93 s each on one H100."]}